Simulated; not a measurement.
{"formula": "K4OBr2", "space_group": "I4/mmm", "property": "lattice thermal conductivity", "of": {"temperature_K": 300}, "method": {"name": "the phonons' Boltzmann equation with three-phonon, four-phonon and isotope scattering, and wave-like tunnelling between branches, on forces from r²SCAN+rVV10", "program": "The DFT code, phono3py 4.13 and FourPhonon 1.3, with our own scripts for the force constants", "known_error": "In our tests near 300 K, some in PBEsol, crystals that were too anharmonic for this method or had imaginary modes came out at 0.3 to 4 times the measured value."}, "notes": ["An element's sites are numbered in the order in which the structure lists them.", "Wavevectors q are in the reciprocal axes of the conventional cell.", "The remaining notes are on the crystal's structure and ground state.", "The gap in r²SCAN+rVV10 is typically 20 to 30% too narrow, by our tests."], "caution": "Some of these results are doubtful; see the notes after them.", "structure": {"cell": {"a": 5.092, "c": 16.386}, "sites": [["K", "4c", 0, 0.5, 0], ["K", "4e", 0, 0, 0.1551], ["O", "2a", 0, 0, 0], ["Br", "4e", 0, 0, 0.356]], "relaxed_in": "r²SCAN+rVV10", "starting_structure": "a measured one from the Crystallography Open Database"}, "values": {"conductivity_W_per_m_K": null}, "ground_state": {"method": "r²SCAN+rVV10", "program": "dft", "energy_above_hull_meV_per_atom": 2, "magnetic_order": "none"}, "notes_on_the_results": {"notes": ["The conductivity isn't settled, since in displacements as large as thermal motion's at 300 K the cubic forces are 30.2% of the harmonic ones, and we trust force constants of the lattice at rest only up to 30%. The fitted force constants give no imaginary phonon.", "Its phonons' widths are on average 20.6% of their frequencies, counting none as over 100%, where we trust this perturbation theory only up to 8%. Without four-phonon scattering, whose calculated rates are unsure once they are so high, the mean width would be 7.8%. The solution itself came to 0.57 W/(m K), as a mean over directions. That and the figures below may be far off, and count as no values. In our tests, crystals that were too anharmonic mostly came out at 0.4 to 0.9 times their measured conductivities, but CuI at 4 times. The force constants were fitted to the forces in 98 randomly displaced supercells, with Born charges found by perturbation theory with r²SCAN.", "By direction, the solution came to 0.65 W/(m K) in the plane of a and b, and 0.42 along c.", "The heat capacity is 1.31 MJ/(m³ K). In displacements as large as classical thermal motion's, the cubic forces are 30% of the harmonic ones. The strongest bonds set that figure, which says little of a loosely held atom. Over all the modes, most of which carry little heat, the phonons' widths are on average 20.6% of their frequencies, and would be 7.8% without four-phonon scattering. Four-phonon collisions make 31% of the scattering of those that carry the heat.", "Half of the heat is carried by phonons below 118 cm⁻¹, and nine tenths below 211, in a spectrum that reaches 354 and whose widest gap runs from 238 to 286. Half is carried by free paths of over 2.9 nm, in modes that hold 2.9% of the heat capacity. Half is carried by phonons that are faster than 2.2 km/s, and half by those that live longer than 1.1 ps. These medians follow whichever modes still carry the heat, so more scattering can raise them.", "By frequency, in steps of 50 cm⁻¹ from zero, the shares of the heat are 42, 6, 15, 24, 8 and 1%, with 5% above 300. By branch, counted from the lowest at each wavevector, the first 6 carry 14, 16, 12, 0, 0 and 1%, and the other 15 together 56%.", "These are the 8 modes with the largest shares of the heat on this mesh of 1,690 wavevectors, each with its number of equivalent wavevectors, its frequency, speed and lifetime, and their joint share: branch 3 at q = (1/13, 0, 1/5), ×8, 22 cm⁻¹, 3.3 km/s, 6.7 ps, 2.5%; branch 1 at q = (0, 0, 1/5), ×2, 6 cm⁻¹, 1.4 km/s, 150 ps, 2.3%; branch 2 at q = (0, 0, 1/5), ×2, 6 cm⁻¹, 1.4 km/s, 150 ps, 2.3%; branch 1 at q = (1/13, 0, 0), ×4, 8 cm⁻¹, 1.5 km/s, 43 ps, 2.1%; branch 3 at q = (0, 0, 1/5), ×2, 16 cm⁻¹, 4.0 km/s, 15 ps, 1.9%; branch 2 at q = (1/13, 0, 1/5), ×8, 16 cm⁻¹, 2.6 km/s, 8.2 ps, 1.9%; branch 3 at q = (1/13, 0, 0), ×4, 20 cm⁻¹, 3.6 km/s, 6.2 ps, 1.8%; branch 2 at q = (1/13, 1/13, 1/5), ×8, 19 cm⁻¹, 2.3 km/s, 7.4 ps, 1.2%. The modes nearest Γ also stand for the longer waves that the mesh misses, so their shares, and those of the lowest frequencies, depend on the mesh. The four-phonon rates are sampled at random, so the lifetime and share of a mode that is scattered mostly that way can be far off.", "It would be 46% higher without four-phonon scattering, the same with one isotope of each element, and 1% lower by relaxation times, which treat every collision as resisting the flow. Tunnelling between modes gives 25% of it, or 0.14 W/(m K), which is left out of the shares of the heat above. Our own correction for the longest sound waves, which phono3py's mesh samples poorly, gives 5% of the conductivity. In grains of 100 nm, whose walls scatter every phonon, it is 0.53 W/(m K), or 93% as much. That includes 0.14 W/(m K) of tunnelling, which was calculated again with the walls' scattering added to the modes' widths. Of the heat in those grains, tunnelling aside, half is carried below 136 cm⁻¹ and nine tenths below 211, and the lowest three branches carry 37%. With tunnelling, the conductivity within such a grain is 0.62 W/(m K) along a, 0.62 along b and 0.35 along c. Tunnelling isn't calculated again for the mean values without four-phonon scattering and with one isotope of each element, but is held at 0.14 W/(m K).", "By the fitted force constants, the lowest optical mode at Γ is 53 cm⁻¹, moving the atoms mostly perpendicular to c, with 92% of its kinetic energy on Br; and the lowest mode of the waves that double the cell, at the zone-boundary point q = (0, 0, 1), is 20 cm⁻¹, moving the atoms mostly perpendicular to c, with 51% of its kinetic energy on Br and 44% on K (27% on K1 and 17% on K2). Under 40 cm⁻¹ the fit can be off by tens of cm⁻¹, and can hide a weak instability. A mode can be low because its atoms are heavy, so these shares needn't show which atom is held most loosely.", "At 300 K its phonons are strongly damped. Heat then also shifts their frequencies, which is left out, and can change the value by a third or more.", "A separate calculation of its harmonic spectrum, by frozen waves, found no imaginary mode at its own wavevectors."]}, "run_times": {"this_property": ["Drawing of randomly displaced supercells: 1 s on 4 vCPUs (Intel Xeon).", "r²SCAN+rVV10 single point, 86 runs: from 6 s (28 atoms, 8 k-points) to 16 s (35 atoms, 12 k-points) on 16 vCPUs, summing to 14 min.", "r²SCAN+rVV10 single point, 16 runs (21 atoms, 12 k-points): 12 to 20 s each on 4 vCPUs (AMD EPYC), summing to 4.1 min.", "r²SCAN DFPT permittivity and Born charges with their ground state (7 atoms, 100 k-points, further k-points of its own for the field's response): 13 s on 16 vCPUs (AMD EPYC).", "phono3py and FourPhonon, phonon Boltzmann transport with three-phonon scattering and randomly sampled four-phonon processes, after a fit of force constants to given forces (7 atoms, 1,690 three-phonon q-points): 6.1 min on 16 vCPUs (AMD EPYC).", "Together these used 5.7 vCPU-hours."]}}